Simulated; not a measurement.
{"formula": "CsH", "space_group": "Fm-3m", "property": "relaxed structure and ground state", "method": {"name": "optB88-vdW", "program": "VASP 6.6.1", "in_general": "The crystal is relaxed with density functional theory in VASP, a plane-wave PAW code, using optB88-vdW, a nonlocal van der Waals functional, with spin. DFT starts from a learned potential's guess (PET-MAD or PET-OMat) where that lies near the starting structure, and from the starting structure too where the guess goes far. A few collinear magnetic orders are tried wherever a moment survives, and the relaxation keeps the starting symmetry unless such an order lowers it. All this is at 0 K, for perfectly ordered crystals, without zero-point energy, spin–orbit coupling or a Hubbard U. VASP gives the energies, forces and stresses, and our own optimiser moves the atoms and the cell, with the stress corrected for the finite cutoff."}, "structure": {"cell": {"a": 6.292}, "sites": [["Cs", "4a", 0, 0, 0], ["H", "4b", 0.5, 0.5, 0.5]], "relaxed_in": "optB88-vdW", "starting_structure": "a measured one from the Crystallography Open Database", "before_relaxation": {"space_group": "Fm-3m", "cell": {"a": 6.376}, "sites": [["Cs", "4a", 0, 0, 0], ["H", "4b", 0.5, 0.5, 0.5]]}}, "values": {"volume_Å3_per_atom": 31.13, "density_g_per_cm3": 3.57, "formation_energy_eV_per_atom": -0.306, "band_gap_eV": 2.28, "least_direct_gap_eV": 2.28, "magnetic_order": "none"}, "measured": ["Measured at an unlisted temperature: a = 6.376 Å (Wyckoff, Crystal Structures, volume 1, 1963; COD 9008622). The relaxed volume is 3.9% smaller."], "notes_on_the_results": {"notes": ["Relaxed CsH: space group Fm-3m, 2 atoms in the primitive cell, 31.13 Å³ per atom, 3.57 g/cm³", "Neighbours: Cs has 6 H at 3.15 Å [CsH₆ octahedron]. H has 6 Cs at 3.15 Å.", "Formation energy: −0.306 eV per atom, from bcc Cs (space group Im-3m) and H₂ molecules.", "Magnetism: no moments survive from a start with parallel spins.", "Band gap (optB88-vdW): 2.28 eV, direct, at L."]}, "run_times": {"this_calculation": ["VASP, optB88-vdW single point, 2 runs (2 atoms): 11 s (7×7×7 k-mesh) and 13 s (4×4×4 k-mesh, spin-polarised, light settings) on 16 vCPUs (Intel Xeon).", "The learned potential PET-OMat, finite-difference Hessian to precondition DFT's relaxation (2 atoms): 10 s on 4 vCPUs (AMD EPYC).", "VASP, optB88-vdW relaxation (2 atoms, 4×4×4 k-mesh, 4 steps): 37 s on 16 vCPUs (AMD EPYC).", "VASP, optB88-vdW single point with band energies (2 atoms, 5×5×5 k-mesh, bands at 67 k-points): 26 s on 16 vCPUs (AMD EPYC).", "Together these used 24 vCPU-minutes."]}}